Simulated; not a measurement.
{"formula": "Na3PS4", "space_group": "P-42_1c", "property": "formation and cohesive energy", "units": {"formation energy": "eV per atom", "cohesive energy": "eV per atom"}, "notes": ["The measured volume is a single paper's, mostly at room temperature, and other papers' can differ from it by 1 or 2%.", "These energies are for 0 K, without zero-point motion, and without spin–orbit coupling unless their method names it.", "The starting structure is a measured one from the Crystallography Open Database, with 16 atoms in the primitive cell.", "A method without structure_from relaxed the crystal itself. Its time sums all of its runs on this crystal, with any search of magnetic orders. A method with structure_from starts from that ground state, whose runs its time leaves out, and so does one with relaxed_again_from, which then relaxes the crystal by its own method. Runs on elements and free atoms, which many crystals share, are mostly left out too. Machines differ, so like runs' times can differ severalfold. K-points are counted before symmetry."], "calculated": {"the local density approximation": [{"method": "LDA", "program": "our DFT code", "notes": ["Its PAW files were made for PBE, and in tests two programs' LDA formation energies typically differed by 0.01 eV per atom, and by 0.02 in oxides."], "values": {"formation energy": -0.932}, "volume_above_measured_percent": -8.2, "vCPU_hours": 0.077, "longest_run": "Our DFT code, LDA single point with band energies (16 atoms, 36 k-points, bands at 43 k-points): 22 s on 4 vCPUs (Intel Xeon)"}], "GGAs": [{"method": "BLYP", "program": "our DFT code", "values": {"formation energy": -0.93}, "volume_above_measured_percent": 9.1, "vCPU_hours": 0.086, "longest_run": "Our DFT code, BLYP single point with band energies (16 atoms, 36 k-points, bands at 24 k-points): 23 s on 4 vCPUs (Intel Xeon)"}, {"method": "PBE", "program": "our DFT code", "values": {"formation energy": -0.893}, "volume_above_measured_percent": 2.8, "vCPU_hours": 0.093, "longest_run": "Our DFT code, PBE single point with band energies (16 atoms, 36 k-points, bands at 42 k-points): 30 s on 4 vCPUs (Intel Xeon)"}, {"method": "PBEsol", "program": "our DFT code", "values": {"formation energy": -0.905}, "volume_above_measured_percent": -2.6, "vCPU_hours": 0.099, "longest_run": "Our DFT code, PBEsol single point with band energies (16 atoms, 36 k-points, bands at 42 k-points): 26 s on 4 vCPUs (Intel Xeon)"}, {"method": "revPBE", "program": "our DFT code", "values": {"formation energy": -0.852}, "volume_above_measured_percent": 8.9, "vCPU_hours": 0.1, "longest_run": "Our DFT code, revPBE relaxation (16 atoms, 36 k-points, 6 steps): 27 s on 4 vCPUs (Intel Xeon)"}, {"method": "RPBE", "program": "our DFT code", "values": {"formation energy": -0.848}, "volume_above_measured_percent": 10.0, "vCPU_hours": 0.1, "longest_run": "Our DFT code, RPBE relaxation (16 atoms, 36 k-points, 6 steps): 26 s on 4 vCPUs (Intel Xeon)"}], "GGAs with dispersion forces": [{"method": "BEEF-vdW", "program": "VASP 6.6.1", "values": {"formation energy": -0.931}, "volume_above_measured_percent": 2.1}, {"method": "optB86b-vdW", "program": "VASP 6.6.1", "values": {"formation energy": -0.951}, "volume_above_measured_percent": -2.0}, {"method": "optB88-vdW", "program": "VASP 6.6.1", "values": {"formation energy": -0.984}, "volume_above_measured_percent": -1.2}, {"method": "PBE+D3", "program": "our DFT code", "values": {"formation energy": -0.964}, "volume_above_measured_percent": -5.4, "vCPU_hours": 0.08, "longest_run": "Our DFT code, PBE+D3 single point with band energies (16 atoms, 36 k-points, bands at 42 k-points): 22 s on 4 vCPUs (Intel Xeon)"}, {"method": "rev-vdW-DF2", "program": "VASP 6.6.1", "values": {"formation energy": -0.939}, "volume_above_measured_percent": -1.6}, {"method": "revPBE+D3", "program": "our DFT code", "values": {"formation energy": -1.009}, "volume_above_measured_percent": -7.8, "vCPU_hours": 0.077, "longest_run": "Our DFT code, revPBE+D3 single point with band energies (16 atoms, 36 k-points, bands at 43 k-points): 21 s on 4 vCPUs (Intel Xeon)"}, {"method": "rVV10", "program": "VASP 6.6.1", "values": {"formation energy": -0.949}, "volume_above_measured_percent": -0.8}, {"method": "vdW-DF-cx", "program": "VASP 6.6.1", "values": {"formation energy": -0.938}, "volume_above_measured_percent": -1.2}, {"method": "vdW-DF2", "program": "VASP 6.6.1", "values": {"formation energy": -0.999}, "volume_above_measured_percent": 5.1}, {"method": "vdW-DF3-opt2", "program": "VASP 6.6.1", "values": {"formation energy": -0.938}, "volume_above_measured_percent": -2.7}], "meta-GGAs": [{"method": "LAK", "program": "VASP 6.6.1", "values": {"formation energy": -1.079}, "volume_above_measured_percent": -0.9}, {"method": "MS2", "program": "VASP 6.6.1", "values": {"formation energy": -0.997}, "volume_above_measured_percent": -1.5}, {"method": "OFR2", "program": "VASP 6.6.1", "notes": ["In our tests this functional took one or more elements, which it isn't run on, to energies that seem too low by over 0.1 eV per atom. A compound could do the same."], "values": {"formation energy": -0.94}, "volume_above_measured_percent": -3.7}, {"method": "revTPSS", "program": "VASP 6.6.1", "notes": ["In our tests this functional took one or more elements, which it isn't run on, to energies that seem too low by over 0.1 eV per atom. A compound could do the same."], "values": {"formation energy": -0.949}, "volume_above_measured_percent": 0.2}, {"method": "r²SCAN", "program": "our DFT code", "values": {"formation energy": -1.056, "cohesive energy": 3.36}, "volume_above_measured_percent": -0.5, "vCPU_hours": 0.16, "longest_run": "Our DFT code, r²SCAN single point (16 atoms, 108 k-points): 27 s on 4 vCPUs (Intel Xeon)"}, {"method": "r²SCAN+D3", "program": "our DFT code", "values": {"formation energy": -1.085}, "volume_above_measured_percent": -4.2, "vCPU_hours": 0.16, "longest_run": "Our DFT code, r²SCAN+D3 single point (16 atoms, 128 k-points): 28 s on 4 vCPUs (Intel Xeon)"}, {"method": "r²SCAN+D4", "program": "our DFT code", "values": {"formation energy": -1.056}, "volume_above_measured_percent": -2.4, "vCPU_hours": 0.15, "longest_run": "Our DFT code, r²SCAN+D4 single point (16 atoms, 108 k-points): 27 s on 4 vCPUs (Intel Xeon)"}, {"method": "r²SCAN+rVV10", "program": "our DFT code", "values": {"formation energy": -1.061, "cohesive energy": 3.47}, "volume_above_measured_percent": -3.0, "vCPU_hours": 0.12, "longest_run": "Our DFT code, r²SCAN+rVV10 single point (16 atoms, 108 k-points): 23 s on 4 vCPUs (Intel Xeon)"}, {"method": "r²SCAN-L", "program": "VASP 6.6.1", "notes": ["In our tests this functional took one or more elements, which it isn't run on, to energies that seem too low by over 0.1 eV per atom. A compound could do the same."], "values": {"formation energy": -1.014}, "volume_above_measured_percent": -2.0}, {"method": "SCAN", "program": "VASP 6.6.1", "values": {"formation energy": -1.069}, "volume_above_measured_percent": -2.3}], "hybrid functionals": [{"method": "B3LYP", "program": "our DFT code", "values": {"formation energy": -1.028}, "volume_above_measured_percent": 5.6, "vCPU_hours": 0.67, "longest_run": "Our DFT code, B3LYP relaxation (16 atoms, 3×3×3 k-mesh, 6 steps): 86 s on 16 vCPUs (Intel Xeon)"}, {"method": "HSE06", "program": "our DFT code", "values": {"formation energy": -0.984}, "volume_above_measured_percent": 0.9, "vCPU_hours": 0.49, "longest_run": "Our DFT code, HSE06 relaxation (16 atoms, 3×3×3 k-mesh, 5 steps): 40 s on 16 vCPUs (Intel Xeon)"}, {"method": "HSE06+D3", "program": "our DFT code", "values": {"formation energy": -1.07}, "volume_above_measured_percent": -8.0, "vCPU_hours": 0.41, "longest_run": "Our DFT code, HSE06+D3 relaxation (16 atoms, 3×3×3 k-mesh, 6 steps): 43 s on 16 vCPUs (Intel Xeon)"}, {"method": "HSEsol", "program": "our DFT code", "values": {"formation energy": -1.0}, "volume_above_measured_percent": -2.8, "vCPU_hours": 1.0, "longest_run": "Our DFT code, HSEsol relaxation (16 atoms, 3×3×3 k-mesh, 6 steps): 2.7 min on 16 vCPUs (Intel Xeon)"}, {"method": "PBE0", "program": "our DFT code", "values": {"formation energy": -0.995}, "volume_above_measured_percent": 0.7, "vCPU_hours": 0.68, "longest_run": "Our DFT code, PBE0 relaxation (16 atoms, 3×3×3 k-mesh, 5 steps): 78 s on 16 vCPUs (Intel Xeon)"}, {"method": "r²SCAN0", "program": "our DFT code", "values": {"formation energy": -1.099}, "volume_above_measured_percent": -1.1, "vCPU_hours": 0.45, "longest_run": "Our DFT code, r²SCAN0 relaxation (16 atoms, 3×3×3 k-mesh, 4 steps): 44 s on 16 vCPUs (Intel Xeon)"}, {"method": "r²SCANh", "program": "our DFT code", "values": {"formation energy": -1.074}, "volume_above_measured_percent": -0.8, "vCPU_hours": 0.57, "longest_run": "Our DFT code, r²SCANh relaxation (16 atoms, 3×3×3 k-mesh, 4 steps): 74 s on 16 vCPUs (Intel Xeon)"}]}, "without_a_value": [{"methods": ["AM05 in VASP"], "why": "It ran, and gave no value of this that we count. Its report says: Elemental S couldn't be calculated in AM05, so there is no formation energy."}], "notes_on_the_results": {"notes_on_several_methods": [{"methods": "all", "note": "Its formation energy is from bcc Na (space group Im-3m), black P (space group Cmce; measured enthalpies usually start from red P or else from white P, which lies higher) and orthorhombic S₈ (space group Fddd)."}]}}